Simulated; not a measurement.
{"formula": "Y5Ni6", "space_group": "Cmmm", "property": "Bader charges", "method": {"name": "r²SCAN, with Bader's analysis of the density", "program": "our DFT code", "known_error": "In our tests on over 100 crystals, our DFT code's and VASP's mean charges of an element differed by 0.01 e in the median, and by about 0.3 e at most, in perchlorates, where our DFT code's match a calculation with all the electrons."}, "notes": ["Sites are numbered by element in the order of the structure's list, and are given only where an element's atoms differ by 0.05 e or more.", "A Bader charge is not an oxidation state: in a salt it's usually smaller, and in an alloy it also counts how the atoms share the space.", "Our own script averages the atoms' charges, and gives any maximum of the density on a bond between two like atoms of a non-metal or metalloid to those atoms.", "Electrons between the atoms, as in an electride, count as an atom's unless the density has a maximum there."], "structure": {"cell": {"a": 3.972, "b": 27.673, "c": 3.859}, "sites": [["Y", "2a", 0, 0, 0], ["Y", "4i", 0, 0.3863, 0], ["Y", "4j", 0, 0.1968, 0.5], ["Ni", "4i", 0, 0.2756, 0], ["Ni", "4j", 0, 0.0871, 0.5], ["Ni", "4j", 0, 0.4589, 0.5]], "relaxed_in": "r²SCAN", "starting_structure": "a calculated one from the Alexandria database"}, "values": {"mean_charges_e": {"Y": 1.54, "Ni": -1.29}, "charges_of_unlike_sites_e": {"Y1": 1.7, "Y2": 1.5, "Y3": 1.5, "Ni1": -1.49, "Ni2": -1.39, "Ni3": -0.97}, "mean_basin_volumes_Å3": {"Y": 16.6, "Ni": 21.5}}, "ground_state": {"method": "r²SCAN", "program": "our DFT code", "energy_above_hull_meV_per_atom": 7, "magnetic_order": "none"}, "run_times": {"this_property": ["Our DFT code, r²SCAN single point with Bader charges (11 atoms, 440 k-points): 57 s on 4 vCPUs (AMD EPYC)."]}}